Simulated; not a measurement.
{"formula": "Bi2CdS4", "space_group": "C2/m", "property": "the gap in a hybrid whose share of exact exchange follows the crystal's screening", "method": {"name": "a dielectric-dependent hybrid, starting from the crystal as relaxed in r²SCAN+rVV10", "program": "dft", "run_in": "DD-r²SCANH with spin–orbit coupling", "in_general": "DD-r²SCANH is r²SCAN with a share 1/ε∞ of exact exchange at every range. Elements beyond Ni bring spin–orbit coupling, except beside some lanthanides. Zero-point motion, narrowing wide gaps by up to 1 eV, is omitted. Allowing for both, over 39 solids (Riemelmoser et al., 2026, Nat. Commun. 17, 8323) its mean error was 0.1 eV for gaps under 4.5 eV and 0.4 above. HSE06 rivals it only below 2 eV. The DFT code gives the permittivity and the levels, and our own scripts find the band edges among them.", "caveats": ["This hybrid has no fitted number, but its authors chose r²SCAN as its base by agreement with measured band gaps, and this crystal may have been among those compared."]}, "values": {"band_gap_by_DD-r²SCANH_in_eV": 1.6, "excess_of_the_least_direct_gap_over_the_band_gap_by_DD-r²SCANH_in_eV": 0.18, "electronic_permittivity_by_r²SCAN": 10.23}, "structure": {"cell": {"a": 13.032, "b": 3.976, "c": 14.695, "beta": 116.31}, "sites": [["Bi", "4i", 0.2157, 0, 0.3683], ["Bi", "4i", 0.3485, 0, 0.1414], ["Cd", "2a", 0, 0, 0], ["Cd", "2c", 0, 0, 0.5], ["S", "4i", 0.0054, 0, 0.1762], ["S", "4i", 0.1761, 0, 0.6828], ["S", "4i", 0.3348, 0, 0.9573], ["S", "4i", 0.3933, 0, 0.5565]], "relaxed_in": "r²SCAN+rVV10", "starting_structure": "a calculated one from the Open Quantum Materials Database"}, "notes_on_the_results": {"notes": ["The DFT code calculated the crystal as relaxed in r²SCAN+rVV10, with no atom moved, in the dielectric-dependent hybrid DD-r²SCANH, which here is r²SCAN with 9.8% exact exchange at every range.", "That share is the inverse of the electronic permittivity, which by perturbation theory in r²SCAN is 10.2, the mean of the principal values 9.4, 9.7 and 11.6.", "Band gap in DD-r²SCANH, with spin–orbit coupling: 1.60 eV, indirect, from a point near k = (0.01, 0.19, 0.01) to a point near k = (0.71, 0, 0.02). The least direct gap is 1.78 eV, at a point near k = (0.67, 0, 0). Without the coupling the band gap is 2.09 eV. The change that the coupling makes was found on a coarser k-mesh. Here k is in the reciprocal axes of the conventional cell."]}, "run_times": {"this_calculation": ["r²SCAN DFPT permittivity and Born charges with their ground state (14 atoms, 54 k-points, 225-point k-mesh for the density and further k-points of its own for the field's response): 62 s on 16 vCPUs (AMD EPYC).", "r²SCAN-based global hybrid single point with band energies, 2 runs (14 atoms): 99 s (15 k-points, bands at 14 k-points) and 2.3 min (36 k-points, bands at 12 k-points) on 16 vCPUs (AMD EPYC).", "r²SCAN+SOC single point with band energies (14 atoms, 25 k-points, with a search for the band edges over many further k-points): 19 s on 16 vCPUs (AMD EPYC).", "r²SCAN-based global hybrid+SOC single point with band energies (14 atoms, 15 k-points, bands at 4 k-points): 2.8 min on 32 vCPUs (AMD EPYC).", "Together these used 2.9 vCPU-hours."]}}